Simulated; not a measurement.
{"formula": "S", "space_group": "R-3", "property": "sound speeds, the Debye temperature, and rough estimates of the thermal conductivity", "method": {"name": "Christoffel's equation for sound, starting from the crystal as relaxed in r²SCAN", "program": "VASP 6.6.1", "run_in": "r²SCAN", "by_quantity": ["Debye temperature, longitudinal speed of sound, transverse speed of sound: r²SCAN, from the elastic constants"], "in_general": "The elastic constants, from strained cells in the ground state's own method, give the speeds and the Debye temperature. Cahill's model gives the conductivity of a glass, and Slack's formula a rough one for the crystal, with no scattering calculated and the anharmonicity guessed from Poisson's ratio. In our test on 51 measured crystals, with r²SCAN's elastic constants, Slack's was typically off by a factor of 2.6, either way. The ground state's own program gives the stresses. Our own scripts fit the elastic constants to them, and apply the published formulas."}, "caution": "Some of these results are doubtful; see the notes after them.", "structure": {"cell": {"a": 10.913, "c": 4.439}, "sites": [["S", "18f", 0.0422, 0.1884, 0.0996]], "relaxed_in": "r²SCAN", "starting_structure": "a measured one from the Crystallography Open Database"}, "values": {"longitudinal_sound_speed_of_a_polycrystal_in_km/s": 2.58, "shear_sound_speed_of_a_polycrystal_in_km/s": 1.55, "Debye_mean_of_the_sound_speeds_in_km/s": 1.65, "highest_sound_speed_in_any_direction_in_km/s": 3.18, "lowest_sound_speed_in_any_direction_in_km/s": 1.2, "acoustic_impedance_of_a_polycrystal_in_MRayl": 5.4, "Debye_temperature_from_the_elastic_constants_in_K": 167, "least_lattice_thermal_conductivity_at_300_K_by_Cahill's_model_in_W/(m_K)": 0.36, "lattice_thermal_conductivity_at_300_K_by_Slack's_formula_in_W/(m_K)": 0.8}, "notes_on_the_results": {"notes": ["Sound, from the elastic constants by VASP's r²SCAN: in a polycrystal 2.58 km/s lengthwise and 1.55 in shear, from a bulk modulus of 7.2 GPa, a shear modulus of 5.0 GPa and a density of 2.09 g/cm³. Its acoustic impedance is 5.4 MRayl.", "The three waves' speeds in km/s are 3.08, 2.00 and 1.30 along a; 1.98, 1.47 and 1.47 along c. Over all directions they range from 1.20 to 3.18.", "Debye temperature: 167 K, from a mean speed of 1.65 km/s, which is over the single crystal's directions and weights the slowest waves most.", "Cahill's model gives 0.36 W/(m K) at 300 K for the conductivity that its lattice would have as a glass, which is roughly the least that it could have.", "Slack's formula gives 0.79 W/(m K) at 300 K, for 6 atoms in the primitive cell and a Grüneisen parameter of 1.35, which is only guessed from Poisson's ratio, 0.22. No scattering of phonons was calculated.", "Its strongest bonds join up in one direction at most, so the forces between its chains, molecules, ions or lone atoms set most of its speeds. Vibrations, which are left out, would soften those forces. Cahill's model counts every atom, and so can be too high for a crystal of stiff molecules. r²SCAN has no long-range dispersion forces, so any speed that rests on contacts between neutral layers, chains or molecules is unsure."], "on_the_method": {"caveats": ["Its strongest bonds join up in one direction at most, so the forces between its chains, molecules, ions or lone atoms set most of its speeds. Vibrations, which are left out, would soften those forces. Cahill's model counts every atom, and so can be too high for a crystal of stiff molecules. r²SCAN has no long-range dispersion forces, so any speed that rests on contacts between neutral layers, chains or molecules is unsure."]}}, "run_times": {"this_calculation": ["The learned potential PET-OMat, finite-difference Hessian to precondition DFT's relaxation, 5 runs (6 atoms): 12 s each on 4 vCPUs (Intel Xeon), summing to 60 s.", "VASP, r²SCAN relaxation in a fixed cell for the elastic constants, 5 runs (6 atoms, 135 k-points): from 33 s (1 step) to 2.0 min (3 steps) on 16 vCPUs, summing to 6.9 min.", "Together these used 1.9 vCPU-hours."]}}